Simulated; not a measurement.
{"formula": "MnF2", "space_group": "Pbcn", "property": "quasiparticle band gap", "method": {"name": "G₀W₀ from r²SCAN, without phonons or spin–orbit coupling, but for the values that name the coupling", "program": "VASP 6.6.1", "known_error": "In our tests on 16 magnetic insulators of 3d metals, G₀W₀ from r²SCAN missed the measured gap, mostly an optical one, by 0.35 eV on average and by 1.1 at worst, and was usually too narrow."}, "notes": ["The d orbitals of Mn are filled as in the ground state, but neither r²SCAN nor G₀W₀ has a U.", "Excitations within a partly filled d shell can absorb light far below this gap.", "VASP gives the quasiparticle levels, in the ground state's magnetic order, and our own scripts extrapolate them in k-points and basis and interpolate them between k-points.", "Coordinates of k are in the reciprocal axes of the conventional cell.", "The remaining notes are on the crystal's structure and ground state.", "r²SCAN+U can choose the wrong magnetic order, or give one to a crystal that really has none."], "caution": "The crystal's structure or ground state is in some doubt; see the notes after the results.", "values": {"band_gap_eV": 6.07, "gap_type": "indirect", "valence_top_at": "near k = (0.01, 0.02, 0.34)", "conduction_bottom_at": "Γ", "least_direct_gap_eV": 6.24, "least_direct_gap_at": "Γ", "numerical_error_eV": 0.1, "band_gap_with_spin_orbit_eV": 6.07, "band_gap_in_r²SCAN_eV": 3.01, "quasiparticle_weight_at_valence_top": 0.77, "quasiparticle_weight_at_conduction_bottom": 0.86}, "measured": ["Measured on MnF2 (rutile, P42/mnm): band gap 9.0 eV."], "structure": {"cell": {"a": 4.956, "b": 5.817, "c": 5.365}, "sites": [["Mn", "4c", 0, 0.1708, 0.25], ["F", "8d", 0.2285, 0.1059, 0.5789]], "relaxed_in": "r²SCAN+U (U = 1.7 eV on Mn)", "starting_structure": "a calculated one from the Materials Project"}, "ground_state": {"method": "r²SCAN+U", "program": "our DFT code", "energy_above_hull_meV_per_atom": 0, "band_gap_eV": 3.71, "magnetic_order": "antiferromagnetic"}, "notes_on_the_results": {"notes": ["By their charge within the atoms' spheres, at the nearest k-points that were calculated, the states at the top are 76% Mn d and 19% F p, and those at the bottom 13% Mn s and 13% F s. At the bottom, most of the charge lies between the spheres. At the k-points that were calculated, the lowest empty level with 35% or more of its charge in d orbitals lies 2.50 eV above the bottom. It has 46% in them, with most on Mn. In r²SCAN that margin is 1.13 eV. In these runs r²SCAN's own gap is 3.01 eV. The electrons' permittivity ε∞, in the RPA on r²SCAN's orbitals, is 2.4 on the finest mesh. The quasiparticles' weights Z are 0.77 at the top and 0.86 at the bottom.", "Convergence: meshes of 8 and 12 k-points, with the screening and the empty bands cut off at 100 eV, put the two edge states 5.73 eV apart. Extrapolating the mesh changes that by 0.00 eV, and extrapolating the basis by +0.35 eV. These steps are numerical, and only their sum is G₀W₀'s gap. The basis's effect was found on a coarse mesh, with cutoffs of up to 360 eV, and carried to these states by a fit on their orbitals. The gap's numerical error is about ±0.10 eV, mostly from the basis.", "With spin–orbit coupling and the spins along c, the gap is 6.07 eV and the lowest empty d level lies 2.49 eV above the bottom. The shifts are those of like states in self-consistent r²SCAN+U, at the edges' k-points and others near them in energy. That run has a U of 4 eV, starts from the collinear filling of the d orbitals, and tries no other.", "The remaining notes are on the crystal's structure and ground state.", "The crystal's relaxation began in space group P-42m with 12 atoms in the primitive cell, and didn't keep that symmetry.", "The pattern of the opposed spins is in doubt, since the order that was lowest in rougher runs seems to lack a change of structure by which the ground state gained. In rougher runs, whose k-points may differ, another magnetic order lies only 2.5 meV per Mn below the one that is given, and has a gap in r²SCAN+U that is about 0.4 eV wider.", "Against the structure on which the magnetic orders were first compared, the lowest one's relaxation strains the crystal by up to 4.2% and shifts atoms by up to 0.80 Å."]}, "run_times": {"this_property": ["Our DFT code, r²SCAN+U single point with band energies (12 atoms, 240 k-points, bands at 4 k-points, spin-polarised): 11 s on 16 vCPUs (AMD EPYC)."]}}